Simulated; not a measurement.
{"formula": "Na3MnNp2Se6", "space_group": "C2/m", "property": "magnetic ground state among collinear orders", "method": {"name": "r²SCAN+rVV10", "program": "dft", "known_error": "On compounds of Ce, Yb and the actinides in our tests, it told rightly whether a magnet has a net moment or is an antiferromagnet in 29 of 41, and gave moments to 30 of 43 that have no magnetic order."}, "notes": ["The moments are spins alone, and a site's is that within a sphere whose radius is about 0.4 of its atom's shortest bond.", "A label such as Se1 counts that element's sites, in the structure's order.", "A partly filled 5f shell has several states in r²SCAN, and a calculation can end in one that is up to 0.1 eV per atom above the lowest, with another gap and another ranking of the magnetic orders.", "The moments on neptunium are the spins alone, without the orbital moment, which opposes the spin and is usually as large or larger. The real moments on neptunium, and their order, may be quite different, or they may vanish.", "r²SCAN puts the filled 5f levels of neptunium too high and the empty ones too low, so the real gap may be much wider than r²SCAN's."], "caution": "Some of these results are doubtful; see the notes after them.", "structure": {"cell": {"a": 7.095, "b": 12.293, "c": 7.24, "beta": 109.08}, "sites": [["Na", "2a", 0, 0, 0], ["Na", "4g", 0, 0.3327, 0], ["Mn", "2d", 0, 0.5, 0.5], ["Np", "4h", 0, 0.1666, 0.5], ["Se", "4i", 0.2532, 0, 0.7297], ["Se", "8j", 0.2387, 0.3381, 0.7303]], "relaxed_in": "r²SCAN+rVV10", "starting_structure": "a calculated one from the Alexandria database"}, "values": {"magnetic_order": "ferromagnetic", "kind_of_order_is_decided_in_this_method": false, "net_moment_μB_per_formula_unit": 12.0, "magnetisation_T": 0.47, "site_moments_μB": {"Mn": 4.48, "Np": [3.61, 3.24], "Se1": -0.03, "Se2": -0.03}, "list_of_orders_from_another_structure_or_filling": [{"order": "parallel spins", "energy_meV_per_magnetic_atom": 0}, {"order": "spins opposed in none of the Mn–Np pairs at 4.09 Å, none of the Np–Np pairs at 4.10 Å and half of the Mn–Mn pairs at 7.24 Å", "energy_meV_per_magnetic_atom": 0.5}, {"order": "spins opposed in none of the Mn–Np pairs at 4.09 Å, none of the Np–Np pairs at 4.10 Å and all of the Mn–Mn pairs at 7.24 Å", "energy_meV_per_magnetic_atom": 1.0}, {"order": "spins opposed in all of the Mn–Np pairs at 4.09 Å, 2/3 of the Np–Np pairs at 4.10 Å and none of the Mn–Mn pairs at 7.24 Å", "energy_meV_per_magnetic_atom": 3.9}, {"order": "Mn opposed to Np (spins opposed in all of the Mn–Np pairs at 4.09 Å, none of the Np–Np pairs at 4.10 Å and none of the Mn–Mn pairs at 7.24 Å)", "energy_meV_per_magnetic_atom": 7.6}]}, "ground_state": {"method": "r²SCAN+rVV10", "program": "dft", "energy_above_hull_meV_per_atom": 9}, "notes_on_the_results": {"notes": ["By their coarse meshes of k-points, the list's energies can be several meV off.", "The runs in the list of orders had another structure, spin state or filling of the orbitals than the ground state, so their energies don't measure the coupling of its spins.", "The magnetic order is undecided, since the lowest states are too close to rank with confidence. One of them has a net moment of 2.0 μB per formula unit, and the values are for another.", "This is the lowest state found from 14 collinear starts. The list's distances and energies, per Mn or Np atom, are from rougher runs with fewer k-points, on the structure to which parallel spins first relaxed. With the two compared states relaxed and with the full k-points, the best other state, with Mn opposed to Np, lies 0.2 meV per Mn or Np atom higher. The gap depends on the order: in r²SCAN+rVV10 and on the same k-points, another state, with a net moment of 2.0 μB per formula unit, has a gap that is 0.07 eV narrower. The list leaves out further states, from +4.3 up. In the list, the states at 0, +0.5, +1.0 and +7.6 are metals.", "Parallel spins gain 43 meV per Mn or Np atom by a distortion that changes the crystal's symmetry, to which an opposed order led, and the comparison allows for that. Much of that gain may come from another filling of the f orbitals, and not from the atoms' moves.", "A distortion to a lower symmetry shifts atoms by up to 0.04 Å, which is averaged out in the structure that is given. Before that averaging, half of Np has 6 Se at 2.90 Å and half has 6 Se at 2.84 Å.", "Its bands and formation energy have no values with spin–orbit coupling, since the further runs for that didn't find the crystal's gap again, even without the coupling.", "The sizes of their spin moments in μB with the coupling, and in brackets without it, are: Mn 4.48 (4.47), Np 3.23 to 3.33 (3.40 to 3.54), net 11.74 (12.00) per formula unit."]}}